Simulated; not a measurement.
{"formula": "Gd10Si8O3", "space_group": "P6/mmm", "property": "electric field gradients and quadrupole couplings", "method": {"name": "r²SCAN", "program": "dft", "known_error": "In our tests on 74 crystals, none a known magnet or with a U, 83 quadrupole couplings lay typically 10% from the measured ones, but small ones can be far off, and in four salts with nearly degenerate d orbitals Fe's Mössbauer splittings were mostly 1.6 to 3 times too large."}, "notes": ["The gradients are for atoms at rest. Vzz is the tensor's principal value of largest size. A coupling is the size of eQVzz/h, for the isotope's tabulated quadrupole moment Q (Stone, IAEA, INDC(NDS)-0833, 2021). A site's number counts its element's sites in the structure's order.", "Spin–orbit coupling is left out, which can move the gradients at and beside Gd. In our tests it moved some heavy elements' by next to nothing, and Bi's in Bi₂Se₃ by over half.", "The gradient at Gd1, Gd2 and Gd3 is less sure than the known error says: in our tests on three metals, Gd's was 0.4 to 1.6 times the measured one.", "The gradients are those of the magnetic state, whose order, uneven filling of the orbitals or slight distortion can give a site a gradient or an asymmetry that the structure's symmetry forbids. Where it makes a site's atoms differ, the largest is given. An NQR line leaves out the hyperfine field of that order, which would split it.", "The remaining notes are on the crystal's structure and ground state.", "r²SCAN can choose the wrong magnetic order in a metal."], "caution": "Some of these results are doubtful; see the notes after them.", "values": {"sites": {"Gd1": {"Vzz_1e21_V_per_m2": 1.32, "asymmetry": 0.0, "isotope": "155Gd", "quadrupole_coupling_size_MHz": 40.6, "highest_NQR_line_MHz": 20.3}, "Gd2": {"Vzz_1e21_V_per_m2": -29.5, "asymmetry": 0.09, "isotope": "155Gd", "quadrupole_coupling_size_MHz": 906, "highest_NQR_line_MHz": 454}, "Gd3": {"Vzz_1e21_V_per_m2": 6.73, "asymmetry": 0.07, "isotope": "155Gd", "quadrupole_coupling_size_MHz": 207, "highest_NQR_line_MHz": 103}, "Si1": {"Vzz_1e21_V_per_m2": null}, "Si2": {"Vzz_1e21_V_per_m2": 1.74, "asymmetry": 0.24}, "O": {"Vzz_1e21_V_per_m2": -6.86, "asymmetry": 0.07, "Vzz_axis": "along c (towards a neighbouring Gd)", "isotope": "17O", "quadrupole_coupling_size_MHz": 4.24, "highest_NQR_line_MHz": 1.27}}}, "structure": {"cell": {"a": 10.525, "c": 4.429}, "sites": [["Gd", "1a", 0, 0, 0], ["Gd", "3g", 0.5, 0, 0.5], ["Gd", "6l", 0.2119, 0.4238, 0], ["Si", "2d", "1/3", "2/3", 0.5], ["Si", "6k", 0.2233, 0, 0.5], ["O", "3f", 0.5, 0, 0]], "relaxed_in": "r²SCAN", "starting_structure": "a guess, made by putting other elements into another crystal's structure, and relaxing or resizing it with learned potentials"}, "ground_state": {"method": "r²SCAN", "program": "dft", "energy_above_hull_meV_per_atom": 86, "magnetic_order": "ferrimagnetic", "kind_of_order_is_decided_in_this_method": false}, "notes_on_the_results": {"notes": ["In 10²¹ V/m², Vzz comes out as −0.13 (asymmetry 0.00) at Si1. That isn't given as a value, since it changes much with the k-points.", "By Löwdin's projections, O's p orbital along the axis of Vzz holds 1.70 electrons, and the two across it 1.61 each on average. These counts move charge from anions to cations, so they compare only between sites with like neighbours, and to about 0.03 electron. In our tests an imbalance of under 0.2 electron followed the gradient poorly.", "At Gd1, Gd2, Gd3 and Si2, a coarser mesh of k-points may change the gradient by up to a quarter, or by 0.04 × 10²¹ V/m² where it is small.", "The remaining notes are on the crystal's structure and ground state.", "The magnetic order is undecided, since the lowest states are too close to rank with confidence."]}, "run_times": {"this_property": ["r²SCAN single point with electric field gradients, 2 runs (21 atoms, spin-polarised): 87 s (275 k-points) and 3.0 min (504 k-points) on 16 vCPUs (AMD EPYC).", "r²SCAN single point (21 atoms, 275 k-points, spin-polarised): 92 s on 16 vCPUs (AMD EPYC).", "Together these used 95 vCPU-minutes."]}}